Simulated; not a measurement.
{"formula": "PdV2O6", "space_group": "C2/c", "property": "effective masses", "method": {"name": "r²SCAN without spin–orbit coupling or phonons, as the bare bands' conductivity masses, averaged over each edge's carriers at 300 K", "program": "The DFT code and BoltzTraP2 26.3.1"}, "notes": ["A carrier's mass is the harmonic mean over directions.", "The distance to the next band is the least at one k-point, among the states within 0.1 eV of the edge.", "A density-of-states mass gives the effective density of states at 300 K, and can lie under the conductivity mass where a band isn't parabolic."], "caution": "Some of these results are doubtful; see the notes after them.", "structure": {"cell": {"a": 10.116, "b": 8.434, "c": 5.916, "beta": 96.75}, "sites": [["Pd", "4e", 0, 0.0607, 0.25], ["V", "8f", 0.1991, 0.4038, 0.2287], ["O", "8f", 0.1351, 0.1081, 0.7385], ["O", "8f", 0.1426, 0.2191, 0.2374], ["O", "8f", 0.1453, 0.4905, 0.9598]], "relaxed_in": "r²SCAN", "starting_structure": "a calculated one from the Alexandria database"}, "values": {"electron_mass_mₑ": 2.6, "electron_masses_by_direction_mₑ": {"at 14° from c": 2.1, "at 14° from the normal to the bc plane": 3.0, "along b": 3.1}, "electron_density_of_states_mass_mₑ": 2.2, "effective_density_of_conduction_states_at_300_K_per_cm3": 8.2e+19, "conduction_bottom_at": "Γ", "distance_to_the_next_conduction_band_eV": 0.38, "hole_mass_mₑ": 2.1, "hole_masses_by_direction_mₑ": {"along c": 1.2, "along b": 2.8, "normal to the bc plane": 4.8}, "hole_density_of_states_mass_mₑ": 2.3, "effective_density_of_valence_states_at_300_K_per_cm3": 8.9e+19, "valence_top_at": "Γ", "distance_to_the_next_valence_band_eV": 0.53}, "ground_state": {"method": "r²SCAN", "program": "dft", "energy_above_hull_meV_per_atom": 19, "magnetic_order": "none"}, "notes_on_the_results": {"notes": ["The gap of these bands, 0.80 eV, is well under HSE06's with spin–orbit coupling, 1.99, so their edges may be other states than the real ones, or have other shapes.", "The remaining notes are on the crystal's structure and ground state.", "Learned potentials relaxed some other structures of this formula and put them higher, and DFT didn't calculate them, so one may still be lower.", "In our tests on compounds of Rh, Ir, Pd, Pt or Au with oxygen or a halogen, so narrow a gap in r²SCAN was typically 45 to 65% narrower than HSE06's, which may itself be too wide."], "on_the_method": {"known_error": "These bands' gap is far from HSE06's, which our tests don't cover, and a light band's mass can then be off by a factor of two or more."}}, "run_times": {"this_property": ["r²SCAN single point with band energies, 5 runs (18 atoms, 90 k-points): from 8 s (bands at 74 k-points) to 23 s (bands at 320 k-points) on 16 vCPUs (AMD EPYC), summing to 87 s.", "BoltzTraP2, band interpolation and Boltzmann transport (18 atoms, 3 bands, 504 irreducible k-points): 7 s on 4 vCPUs (AMD EPYC).", "Together these used 24 vCPU-minutes."]}}